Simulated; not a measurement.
{"formula": "Y2HfCo", "space_group": "Pnma", "property": "Bader charges", "method": {"name": "r²SCAN, with Bader's analysis of the density", "program": "our DFT code", "known_error": "In our tests on over 100 crystals, our DFT code's and VASP's mean charges of an element differed by 0.01 e in the median, and by about 0.3 e at most, in perchlorates, where our DFT code's match a calculation with all the electrons."}, "notes": ["A Bader charge is not an oxidation state: in a salt it's usually smaller, and in an alloy it also counts how the atoms share the space.", "Our own script averages the atoms' charges, and gives any maximum of the density on a bond between two like atoms of a non-metal or metalloid to those atoms.", "Electrons between the atoms, as in an electride, count as an atom's unless the density has a maximum there.", "The values leave out spin–orbit coupling.", "The remaining notes are on the crystal's structure and ground state.", "r²SCAN puts the magnetic metals Cr, Fe and Co too low in energy beside many of their compounds, so one that has been made can seem unstable, most of all where that element is among its competing phases."], "structure": {"cell": {"a": 6.568, "b": 9.329, "c": 6.166}, "sites": [["Y", "8d", 0.1836, 0.0664, 0.1827], ["Hf", "4c", 0.0514, 0.25, 0.6489], ["Co", "4c", 0.3894, 0.25, 0.4899]], "relaxed_in": "r²SCAN", "starting_structure": "a guess, made by putting other elements into a known structure and scaling its cell"}, "values": {"mean_charges_e": {"Y": 1.26, "Hf": -0.09, "Co": -2.42}, "mean_basin_volumes_Å3": {"Y": 18.7, "Hf": 29.3, "Co": 27.7}}, "ground_state": {"method": "r²SCAN", "program": "our DFT code", "energy_above_hull_meV_per_atom": 208, "magnetic_order": "none"}, "run_times": {"this_property": ["Our DFT code, r²SCAN single point with Bader charges (16 atoms, 240 k-points): 44 s on 16 vCPUs (Intel Xeon)."]}}